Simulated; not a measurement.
{"formula": "RbCa(NH2)3", "space_group": "C2/c", "property": "orbital make-up of the electronic states", "method": {"name": "r²SCAN, with Löwdin's projections of the states", "program": "our DFT code", "known_error": "In our tests on 61 crystals, our DFT code and VASP agreed within 0.05 eV on a centre and 1 point on a share nine times in ten, but another choice of orbitals often changes a share by 10 to 60% of itself, and typically moves a centre by 0.1 eV, or by 0.3 for an early metal's d and 0.7 for a metal's p."}, "notes": ["Our DFT code projects the states on free atoms' orbitals, made orthogonal by Löwdin's method, and our own script averages over energy, so counts and shares are approximate.", "A shell's centre is the mean energy of the middle 80% of its filled states, over all its element's atoms, and its marks are the means around their 10% and 90% points. Its count includes its share of the bonds, so a formally empty shell has one too.", "What a shell has below the lowest energy that is counted, as in the 2s bands of N, O and F, is left out, so its count can be short.", "Energies are from the valence-band top, and states are counted down to −12 eV, or −17 for Rb 4p. A shell may have gaps between its marks, so its centre is a mean and needn't be a level. Weight in a distant band can pull a mark far out, and the centre too.", "The shares of the highest filled and the lowest empty state are means over any states that are degenerate with them. Those within 0.3 eV can differ, since a flatter band nearby can outweigh that state.", "The empty d shell of Ca is projected on for the shares, and not for the counts.", "The d shell of Ca is wide enough to take in part of the neighbours' states, so its weight in the filled states can be too high.", "These states are calculated without spin–orbit coupling, which would split Rb 4p.", "The remaining notes are on the crystal's structure and ground state.", "The gap in r²SCAN is typically 20 to 30% too narrow, by our tests."], "caution": "Some of these results are doubtful; see the notes after them.", "structure": {"cell": {"a": 7.096, "b": 11.754, "c": 6.621, "beta": 110.56}, "sites": [["Rb", "4e", 0, 0.2891, 0.25], ["Ca", "4a", 0, 0, 0], ["N", "4e", 0, 0.8399, 0.25], ["N", "8f", 0.2489, 0.0741, 0.3434], ["H", "8f", 0.1156, 0.2146, 0.8237], ["H", "8f", 0.1634, 0.367, 0.6948], ["H", "8f", 0.1519, 0.4916, 0.6017]], "relaxed_in": "r²SCAN", "starting_structure": "a measured one from the Crystallography Open Database"}, "values": {"filled_shells": {"Rb 4p": {"electrons_per_atom": 6.0, "centre_eV": -10.73, "lower_mark_eV": -10.9, "upper_mark_eV": -10.5}, "N 2p": {"electrons_per_atom": 4.5, "centre_eV": -2.76, "lower_mark_eV": -6.3, "upper_mark_eV": -0.5}, "H 1s": {"electrons_per_atom": 0.4, "centre_eV": -5.89, "lower_mark_eV": -6.6, "upper_mark_eV": -3.3}}, "shares_within_0.3_eV_of_the_valence_band_top_percent": {"N 2p": 95, "Ca 3d": 1, "the rest": 4}, "shares_within_0.3_eV_of_the_conduction_band_bottom_percent": {"H 1s": 13, "N 2p": 8, "Ca 3d": 2, "the rest": 77}, "shares_of_the_highest_filled_state_percent": {"N 2p": 97, "the rest": 3}, "shares_of_the_lowest_empty_state_percent": {"H 1s": 12, "N 2p": 6, "Ca 3d": 2, "the rest": 81}}, "ground_state": {"method": "r²SCAN", "program": "our DFT code", "energy_above_hull_meV_per_atom": 0, "magnetic_order": "none"}, "notes_on_the_results": {"notes": ["The highest energy at which Rb 4p holds most of the states is −10.43 eV, and the next band begins 3.65 eV above that.", "The rest of the states lies in shells that aren't named, such as most elements' outer s, or in no orbital, as between the atoms. At the conduction-band bottom it is so large that the named shells are a poor description. Most metals' empty p shells aren't projected on, so their neighbours' counts and shares take in part of that weight."]}, "run_times": {"this_property": ["Our DFT code, r²SCAN single point with density of states, 2 runs (22 atoms, 100 k-points, 900-point k-mesh for the density of states): 23 to 26 s each on 16 vCPUs (AMD EPYC).", "Of these, the runs added for the analysis of the shells (methods run: r²SCAN) used 6.9 vCPU-minutes.", "Of these, the runs added for the analysis of the band edges (methods run: r²SCAN) used 6.1 vCPU-minutes.", "A calculation may also rest on runs that weren't added for it."]}}